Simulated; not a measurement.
{"formula": "MgAlO(PO4)", "space_group": "P2_1/c", "property": "Bader charges", "method": {"name": "r²SCAN, with Bader's analysis of the density", "program": "our DFT code", "known_error": "In our tests on over 100 crystals, our DFT code's and VASP's mean charges of an element differed by 0.01 e in the median, and by about 0.3 e at most, in perchlorates, where our DFT code's match a calculation with all the electrons."}, "notes": ["Sites are numbered by element in the order of the structure's list, and are given only where an element's atoms differ by 0.05 e or more.", "A Bader charge is not an oxidation state: in a salt it's usually smaller, and in an alloy it also counts how the atoms share the space.", "Our own script averages the atoms' charges, and gives any maximum of the density on a bond between two like atoms of a non-metal or metalloid to those atoms.", "The remaining notes are on the crystal's structure and ground state.", "The gap in r²SCAN is typically 20 to 30% too narrow, by our tests."], "values": {"mean_charges_e": {"Mg": 1.78, "Al": 2.59, "P": 3.92, "O": -1.66}, "charges_of_unlike_sites_e": {"O1": -1.64, "O2": -1.64, "O3": -1.71, "O4": -1.66, "O5": -1.64}, "mean_basin_volumes_Å3": {"Mg": 5.0, "Al": 3.5, "P": 2.7, "O": 16.7}}, "structure": {"cell": {"a": 7.125, "b": 10.326, "c": 5.262, "beta": 90.31}, "sites": [["Mg", "4e", 0.0204, 0.1426, 0.0928], ["Al", "4e", 0.3597, 0.1705, 0.6758], ["P", "4e", 0.2208, 0.5936, 0.913], ["O", "4e", 0.0896, 0.685, 0.0598], ["O", "4e", 0.1164, 0.5397, 0.6797], ["O", "4e", 0.2712, 0.2099, 0.9727], ["O", "4e", 0.2781, 0.0166, 0.5916], ["O", "4e", 0.3957, 0.6672, 0.828]], "relaxed_in": "r²SCAN", "starting_structure": "a calculated one from the Materials Project"}, "ground_state": {"method": "r²SCAN", "program": "our DFT code", "energy_above_hull_meV_per_atom": 2, "magnetic_order": "none"}, "notes_on_the_results": {"notes": ["The basins leave out 2% of the cell, where the density is under 0.001 electrons per bohr³."]}, "run_times": {"this_property": ["Our DFT code, r²SCAN single point with Bader charges (32 atoms, 108 k-points): 11 s on 16 vCPUs (AMD EPYC)."]}}